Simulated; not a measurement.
{"formula": "Cs2SrThSe4", "space_group": "P2/m", "property": "orbital make-up of the electronic states", "method": {"name": "r²SCAN+rVV10, with Löwdin's projections of the states", "program": "our DFT code", "known_error": "In our tests on 61 crystals, our DFT code and VASP agreed within 0.05 eV on a centre and 1 point on a share nine times in ten, but another choice of orbitals often changes a share by 10 to 60% of itself, and typically moves a centre by 0.1 eV, or by 0.3 for an early metal's d and 0.7 for a metal's p."}, "notes": ["Our DFT code projects the states on free atoms' orbitals, made orthogonal by Löwdin's method, and our own script averages over energy, so counts and shares are approximate.", "A shell's centre is the mean energy of the middle 80% of its filled states, over all its element's atoms, and its marks are the means around their 10% and 90% points. Its count includes its share of the bonds, so a formally empty shell has one too.", "Energies are from the valence-band top, and states are counted down to −12 eV, or −17 for Cs 5p, Th 6d and Se 4p. A shell may have gaps between its marks, so its centre is a mean and needn't be a level. Weight in a distant band can pull a mark far out, and the centre too.", "The shares of the highest filled and the lowest empty state are means over any states that are degenerate with them. Those within 0.3 eV can differ, since a flatter band nearby can outweigh that state.", "In reality the 5f states of Th are much changed by spin–orbit coupling and by correlation, which are left out, so their figures are only a rough guide.", "The rest of the states lies in shells that aren't named, such as most elements' outer s, or in no orbital, as between the atoms. Most metals' empty p shells aren't projected on, so their neighbours' counts and shares take in part of that weight.", "The empty d shell of Sr is projected on for the shares, and not for the counts.", "The empty d shell of Cs isn't projected on, so the other atoms' shares take in part of that weight.", "The d shells of Sr and Th are wide enough to take in part of the neighbours' states, so their weight in the filled states can be too high.", "The f shell of Th is empty in the free atom, so its count is mixed in from other states, and its weight in the filled states depends much on the projection.", "r²SCAN puts the empty f levels of Th too low, so their share of the lowest empty states can be too high.", "These states are calculated without spin–orbit coupling, which would split Cs 5p, Se 4p, Th 5f and Th 6d.", "The remaining notes are on the crystal's structure and ground state.", "The gap in r²SCAN+rVV10 is typically 20 to 30% too narrow, by our tests."], "values": {"filled_shells": {"Cs 5p": {"electrons_per_atom": 6.0, "centre_eV": -8.04, "lower_mark_eV": -8.5, "upper_mark_eV": -7.6}, "Th 6d": {"electrons_per_atom": 2.3, "centre_eV": null, "lower_mark_eV": null, "upper_mark_eV": -1.1}, "Th 5f": {"electrons_per_atom": 0.6, "centre_eV": -0.81, "lower_mark_eV": -3.5, "upper_mark_eV": -0.3}, "Se 4p": {"electrons_per_atom": 5.0, "centre_eV": -1.18, "lower_mark_eV": -2.3, "upper_mark_eV": -0.4}}, "shares_within_0.3_eV_of_the_valence_band_top_percent": {"Se 4p": 90, "Th 5f": 4, "Sr 4d": 1, "Th 6d": 1, "the rest": 3}, "shares_within_0.3_eV_of_the_conduction_band_bottom_percent": {"Th 6d": 60, "Sr 4d": 6, "Se 4p": 5, "Th 5f": 4, "the rest": 25}, "shares_of_the_highest_filled_state_percent": {"Se 4p": 96, "Th 6d": 1, "the rest": 3}, "shares_of_the_lowest_empty_state_percent": {"Th 6d": 58, "Sr 4d": 9, "Se 4p": 4, "the rest": 28}}, "structure": {"cell": {"a": 7.694, "b": 4.44, "c": 8.699, "beta": 107.04}, "sites": [["Cs", "1a", 0, 0, 0], ["Cs", "1e", 0.5, 0.5, 0], ["Sr", "1f", 0, 0.5, 0.5], ["Th", "1g", 0.5, 0, 0.5], ["Se", "2m", 0.2523, 0, 0.6934], ["Se", "2n", 0.2852, 0.5, 0.3083]], "relaxed_in": "r²SCAN+rVV10", "starting_structure": "a calculated one from the Alexandria database"}, "ground_state": {"method": "r²SCAN+rVV10", "program": "our DFT code", "energy_above_hull_meV_per_atom": 0, "magnetic_order": "none"}, "notes_on_the_results": {"notes": ["Part of Th 6d lies far down, among the s bands, which pull its lower mark down to −11.2 eV, and can pull its centre too, which comes out at −2.75 eV, so neither is given as a value.", "The highest energy at which Cs 5p holds most of the states is −7.53 eV, and the next band begins 4.65 eV above that."]}, "run_times": {"this_property": ["Our DFT code, r²SCAN+rVV10 single point with density of states, 2 runs (8 atoms, 72 k-points, 728-point k-mesh for the density of states): 24 to 65 s each on 16 vCPUs.", "Of these, the runs added for the analysis of the shells (methods run: r²SCAN+rVV10) used 6.4 vCPU-minutes.", "Of these, the runs added for the analysis of the band edges (methods run: r²SCAN+rVV10) used 17 vCPU-minutes.", "A calculation may also rest on runs that weren't added for it."]}}